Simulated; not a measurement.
{"formula": "GaAs", "crystal": "GaAs", "space_group": "F-43m", "property": "how much a point defect lowers the lattice thermal conductivity", "of": {"defect": "Co on Ga's site", "site": "4a (0, 0, 0)", "charge": 0, "unpaired_electrons": 2, "masses_amu": {"Co": 58.9, "Ga": 69.7}, "1e20_per_cm3_as_percent_of_the_atoms": 0.23}, "method": {"programs": "VASP 6.6.1, with our own scripts for the relaxations and force constants", "steps": ["The defect's spin and starting structure were taken from a separate search of ours in VASP, among several structures. By that search's energies in r²SCAN, set against HSE06's band edges, this is its stable charge for Fermi levels from 0 to 0.19 eV above the valence-band top, in a gap of 1.36 eV.", "The aim was to relax it in r²SCAN in supercells of 64 and 216 sites, and in HSE06 and PBEsol in 64, and to take its force constants from moving the nearby atoms by ±0.02 Å, for its scattering of phonons. The runs have a cutoff of 420 eV and one k-point, away from Γ, but for r²SCAN's relaxation in the small supercell, which has 4 symmetric ones."], "sites_in_the_supercells": {"small": 64, "large": 216}}, "no_result": "Relaxed in r²SCAN, in the small supercell with 4 symmetric k-points, its highest filled level lies only 0.02 eV below the lowest empty one of that spin. Its vibrations would then mix those levels, which force constants don't describe.", "structure": {"host": {"cell_in_Å": {"r²SCAN": {"a": 5.672}, "HSE06": {"a": 5.667}, "PBEsol": {"a": 5.683}}, "sites_in_r²SCAN": [["Ga", "4a", 0.0, 0.0, 0.0], ["As", "4c", 0.25, 0.25, 0.25]], "starting_structure": "a measured one from the Crystallography Open Database"}}, "run_times": ["r²SCAN relaxation in VASP (64 atoms): 1,004 s on 32 vCPUs (AMD EPYC)."]}